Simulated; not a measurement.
{"formula": "LiSbF4", "space_group": "P2_13", "property": "band gap under pressure", "method": {"name": "r²SCAN, from cells of slightly less and more volume with the shape and atoms relaxed, at 0 K", "program": "dft", "known_error": "In our tests of r²SCAN on nine mostly stiff crystals without moments, the gap's dE/d ln V was on average 1.0 eV from the measured one and its dE/dP 7 meV per GPa, though a soft crystal's error per GPa can be many times that."}, "notes": ["The slopes leave out spin–orbit coupling, which can change them.", "The remaining notes are on the crystal's structure and ground state.", "The gap of a halide in r²SCAN is typically 25 to 35% too narrow, by our tests."], "caution": "Some of these results are doubtful; see the notes after them.", "values": {"gap_slope_with_pressure_meV_per_GPa": 41.5, "gap_slope_with_log_volume_eV": -1.53, "least_direct_gap_slope_with_log_volume_eV": -1.53, "hydrostatic_bulk_modulus_GPa": 36.8}, "structure": {"cell": {"a": 6.845}, "sites": [["Li", "4a", 0.0837, 0.0837, 0.0837], ["Sb", "4a", 0.3999, 0.3999, 0.3999], ["F", "4a", 0.928, 0.928, 0.928], ["F", "12b", 0.039, 0.6252, 0.1806]], "relaxed_in": "r²SCAN", "starting_structure": "a calculated one from the Materials Project"}, "ground_state": {"method": "r²SCAN", "program": "dft", "energy_above_hull_meV_per_atom": 0, "band_gap_eV": 5.8, "band_gap_with_spin_orbit_eV": 5.72, "magnetic_order": "none"}, "notes_on_the_results": {"notes": ["With 2% less and more volume (steps of 0.02 in ln V), and the shape and atoms relaxed, the pressure changes by +0.78 and −0.69 GPa, which is a bulk modulus of 36.8 GPa.", "The r²SCAN gap changes by +31 meV when squeezed and by −30 meV when stretched, so dE/d ln V is −1.53 eV and dE/dP is 41.5 meV per GPa.", "The least direct gap changes by +31 meV when squeezed and by −30 meV when stretched, so its dE/d ln V is −1.53 eV and its dE/dP is 41.6 meV per GPa.", "Its elastic constants didn't settle whether the structure is mechanically stable, and these results are for it with its symmetry kept.", "The remaining notes are on the crystal's structure and ground state.", "Learned potentials relaxed some other structures of this formula and put them higher, and DFT didn't calculate them, so one may still be lower."]}, "run_times": {"this_property": ["r²SCAN relaxation in a fixed cell, 3 runs (24 atoms, 128 k-points): from 11 s (1 step) to 21 s (4 steps) on 16 vCPUs (AMD EPYC), summing to 47 s.", "r²SCAN single point with band energies, 3 runs (24 atoms, 32 k-points, bands at 21 k-points): 16 to 22 s each on 4 vCPUs (AMD EPYC), summing to 58 s.", "Together these used 16 vCPU-minutes."]}}